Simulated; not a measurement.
{"formula": "Nd2Co3Al9", "space_group": "Cmcm", "property": "vacancy", "of": {"defect": "Al vacancy", "site": ["Al", "16h", 0.1679, 0.1674, 0.5699], "charge": 0}, "method": {"name": "r²SCAN supercell, relaxed in a fixed cell", "program": "our DFT code", "known_error": "In 25 pure metals the vacancy's energy was 0.3 eV from the measured one on average and up to 1.1 eV off; no alloy or metallic compound was checked, and of magnetic compounds only two oxides, whose O vacancies were 0.3 and 0.9 eV too high."}, "notes": ["It is in a supercell of 84 atoms that repeats every 9.4 Å.", "The 4f electrons of Nd are held in the core, so their moments are left out, and their number can't change beside a vacancy.", "In the compound the chemical potential of Al is at most its element's, and wherever it is lower, the vacancy costs less by as much.", "An element's sites are numbered in the order in which the structure lists them.", "The remaining notes are on the crystal's structure and ground state.", "Nd is calculated as trivalent, with its 4f electrons held in the core, so their moment and levels are left out. Its PAW file is pslibrary's, regenerated with an added f projector that was set by agreement with VASP.", "r²SCAN puts the magnetic metals Cr, Fe and Co too low in energy beside many of their compounds, so one that has been made can seem unstable, most of all where that element is among its competing phases."], "caution": "Some of these results are doubtful; see the notes after them.", "structure": {"cell": {"a": 12.775, "b": 7.516, "c": 9.397}, "sites": [["Nd", "8g", 0.1601, 0.1681, 0.25], ["Co", "4a", 0, 0, 0], ["Co", "8e", 0.33, 0, 0], ["Al", "4c", 0, 0.871, 0.25], ["Al", "8f", 0, 0.3331, 0.033], ["Al", "8g", 0.1059, 0.556, 0.25], ["Al", "16h", 0.1679, 0.1674, 0.5699]], "relaxed_in": "r²SCAN", "starting_structure": "a calculated one from the Materials Project"}, "values": {"formation_energy_with_its_atom_put_in_its_element_eV": 2.58, "the_same_with_no_atom_moved_eV": 2.85, "element_as": "fcc Al (space group Fm-3m)", "change_of_net_moment_without_4f_moments_muB": null}, "ground_state": {"method": "r²SCAN", "program": "our DFT code", "energy_above_hull_meV_per_atom": 24, "magnetic_order_without_4f_moments": "none"}, "notes_on_the_results": {"notes": ["Of the sites that DFT relaxed, the cheapest is Al4.", "Relaxing moves the nearest atoms: 3 Co by 0.01 Å outwards; 5 Al by between 0.08 Å inwards and 0.11 Å outwards; 1 Nd by 0.22 Å inwards.", "A learned potential (PET-OMat) gave DFT its first guesses, and found no other low minimum by pushing the atoms around this vacancy. Also relaxed: Al3, 0.06 eV higher (its largest move is Nd's 0.26 Å); Al1, 0.20 eV higher (its largest move is Nd's 0.16 Å); Al2, 0.29 eV higher (its largest move is Al's 0.33 Å). Part of that comparison is only on the relaxation's coarser k-points.", "It came out with a moment of 2.8 μB, which isn't settled, since r²SCAN gives false moments to some non-magnetic metals."]}, "run_times": {"this_property": ["The learned potential PET-OMat, relaxations of a supercell with a vacancy (83 atoms, 4 defect positions): 43 s on 16 vCPUs (Intel Xeon).", "Our DFT code, r²SCAN relaxation in a fixed cell, 10 runs (16 k-points): from 38 s (83 atoms, 6 steps) to 4.2 min (83 atoms, spin-polarised, 5 steps) on 16 vCPUs (AMD EPYC), summing to 22 min.", "Our DFT code, r²SCAN single point, 18 runs: from 21 s (28 atoms, 360 k-points) to 11 min (83 atoms, 120 k-points, spin-polarised) on 16 vCPUs (AMD EPYC), summing to 57 min.", "Our DFT code, r²SCAN single point (28 atoms, 48 k-points): 21 s on 4 vCPUs (AMD EPYC).", "Together these used 21 vCPU-hours.", "Its runs, timed or not, include those on the perfect crystal, but not any shared ones behind its element's energy."]}}